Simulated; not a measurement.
{"formula": "YSc5Al3", "space_group": "P6_3/mcm", "property": "orbital make-up of the electronic states", "method": {"name": "r²SCAN, with Löwdin's projections of the states", "program": "our DFT code", "known_error": "In our tests on 61 crystals, our DFT code and VASP agreed within 0.05 eV on a centre and 1 point on a share nine times in ten, but another choice of orbitals often changes a share by 10 to 60% of itself, and typically moves a centre by 0.1 eV, or by 0.3 for an early metal's d and 0.7 for a metal's p."}, "notes": ["Our DFT code projects the states on free atoms' orbitals, made orthogonal by Löwdin's method, and our own script averages over energy, so counts and shares are approximate.", "A shell's centre is the mean energy of the middle 80% of its filled states, over all its element's atoms, and its marks are the means around their 10% and 90% points. Its count includes its share of the bonds, so a formally empty shell has one too.", "Energies are from the Fermi level, and states are counted down to −17 eV. A shell may have gaps between its marks, so its centre is a mean and needn't be a level. Weight in a distant band can pull a mark far out, and the centre too.", "Densities of states are of both spins, and are converged to about 5%, except beside narrow peaks and in dips. Those at the Fermi level are averaged over about 0.1 eV, so beside a steep edge they take in its tail.", "The rest of the states lies in shells that aren't named, such as most elements' outer s, or in no orbital, as between the atoms. Most metals' empty p shells aren't projected on, so their neighbours' counts and shares take in part of that weight.", "The d shells of Y and Sc are wide enough to take in part of the neighbours' states, so their weight in the filled states and at the Fermi level can be too high."], "caution": "The crystal's structure or ground state is in some doubt; see the notes after the results.", "structure": {"cell": {"a": 8.566, "c": 6.29}, "sites": [["Y", "2b", 0, 0, 0], ["Sc", "4d", "1/3", "2/3", 0], ["Sc", "6g", 0.3393, 0, 0.25], ["Al", "6g", 0.6659, 0, 0.25]], "relaxed_in": "r²SCAN", "starting_structure": "a calculated one from the Alexandria database"}, "values": {"filled_shells": {"Y 4d": {"electrons_per_atom": 2.2, "centre_eV": -1.54, "lower_mark_eV": -4.4, "upper_mark_eV": -0.2}, "Sc 3d": {"electrons_per_atom": 1.8, "centre_eV": -1.25, "lower_mark_eV": -3.6, "upper_mark_eV": -0.2}, "Al 3p": {"electrons_per_atom": 2.7, "centre_eV": -1.76, "lower_mark_eV": -3.5, "upper_mark_eV": -0.7}}, "states_at_the_fermi_level_per_eV_per_atom": 0.96, "mean_states_per_eV_per_atom_in_ranges_from_the_fermi_level": {"−1.5 to 0 eV": 0.87, "−0.3 to 0 eV": 0.74, "0 to 0.3 eV": 1.03, "0 to 1.5 eV": 0.92}, "shares_at_the_fermi_level_percent": {"Sc 3d": 72, "Y 4d": 13, "Al 3p": 8, "the rest": 8}, "states_at_the_fermi_level_per_eV_per_atom_of_its_element": {"Y 4d": 1.1, "Sc 3d": 1.24, "Al 3p": 0.22}}, "ground_state": {"method": "r²SCAN", "program": "our DFT code", "energy_above_hull_meV_per_atom": 21, "magnetic_order": "ferromagnetic", "kind_of_order_is_decided_in_this_method": false}, "notes_on_the_results": {"notes": ["Within 1.5 eV of the Fermi level the density of states, per eV and atom and averaged over about 0.1 eV, is highest (1.31) at −0.85 eV. It stays above half of that from −1.78 to −0.58 eV, which reaches beyond those 1.5 eV. Within 1.5 eV of the Fermi level it is lowest (0.54) at −0.35 eV.", "The remaining notes are on the crystal's structure and ground state.", "The magnetic order is undecided, since the lowest states are too close to rank with confidence. DFT often gives a metal weak moments that the real one lacks, so this one's may not be real."]}, "run_times": {"this_property": ["Our DFT code, r²SCAN single point with density of states (18 atoms, 150 k-points, 891-point k-mesh for the density of states, spin-polarised): 63 s on 16 vCPUs (AMD EPYC)."]}}